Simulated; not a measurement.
{"formula": "Mn2RhSi", "space_group": "I-4m2", "property": "altermagnetism and spin splitting", "method": {"name": "r²SCAN", "program": "dft", "known_error": "Its classing of a given order agreed with a second analysis for all 137 antiferromagnets in our tests, so it is as sure as the calculated order and structure."}, "notes": ["These values belong to the calculated collinear order, which may well not be the real one, and another order would have others.", "In the calculated order, spins are opposed in 3/4 of the Mn1–Mn2 pairs at 2.62 Å. An element's sites are numbered as they come in the structure. The real crystal's pattern can be another.", "The remaining notes are on the crystal's structure and ground state.", "r²SCAN can give a metal moments that are too large, or that the real one lacks, and can choose the wrong order.", "r²SCAN's large moments on Mn made several metals' volumes over 5% too large in our tests."], "caution": "The crystal's structure or ground state is in some doubt; see the notes after the results.", "values": {"is_altermagnet": false, "largest_spin_moment_within_a_sphere_μB": 3.55}, "structure": {"cell": {"a": 3.853, "c": 7.102}, "sites": [["Mn", "2a", 0, 0, 0], ["Mn", "2c", 0, 0.5, 0.25], ["Rh", "2b", 0, 0, 0.5], ["Si", "2d", 0, 0.5, 0.75]], "relaxed_in": "r²SCAN", "starting_structure": "a calculated one from the Alexandria database"}, "ground_state": {"method": "r²SCAN", "program": "dft", "energy_above_hull_meV_per_atom": 72, "magnetic_order": "antiferromagnetic"}, "notes_on_the_results": {"notes": ["It isn't an altermagnet, since a translation takes one spin's atoms to the other's, which makes the two spins' bands the same at every k-point. None of the orders that were searched is one.", "The remaining notes are on the crystal's structure and ground state.", "In its magnetic order, a distortion strains the crystal by up to 2.0% and shifts atoms by up to 0.05 Å, which is averaged out in the structure that is given."]}}